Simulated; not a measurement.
{"formula": "Zn2VWO6", "space_group": "P2_1/c", "property": "orbital make-up of the electronic states", "method": {"name": "r²SCAN+U (U = 1 eV on V and 3 eV on W), with Löwdin's projections of the states", "program": "our DFT code", "known_error": "In our tests on eleven compounds of Cr to Ni, VASP's U, which acts on other orbitals than our DFT code's, gave the d states 1 to 9 points more of the valence edge, in one made the lowest empty state another band's, and moved the d states' centre up by up to 0.4 eV and the anion's p down by up to 0.6 in the five where those were compared, while another choice of orbitals often changes a share by 10 to 60% of itself."}, "notes": ["Our DFT code projects the states on free atoms' orbitals, made orthogonal by Löwdin's method, and our own script averages over energy, so counts and shares are approximate.", "A shell's centre is the mean energy of the middle 80% of its filled states, over all its element's atoms, and its marks are the means around their 10% and 90% points. Its count includes its share of the bonds, so a formally empty shell has one too.", "What a shell has below the lowest energy that is counted, as in the 2s bands of N, O and F, is left out, so its count can be short.", "In our tests against measurement (in arXiv:1505.05245 and arXiv:2007.11150), r²SCAN put the d states of Zn and Cd 1.6 to 3.2 eV too high.", "Energies are from the valence-band top, and states are counted down to −12 eV, or −17 for Zn 3d. A shell may have gaps between its marks, so its centre is a mean and needn't be a level. Weight in a distant band can pull a mark far out, and the centre too.", "The U lowers the filled states of the shell that it acts on and raises the empty ones, so these figures depend on its size.", "The shares of the highest filled and the lowest empty state are means over any states that are degenerate with them. Those within 0.3 eV can differ, since a flatter band nearby can outweigh that state.", "The rest of the states lies in shells that aren't named, such as most elements' outer s, or in no orbital, as between the atoms. Most metals' empty p shells aren't projected on, so their neighbours' counts and shares take in part of that weight.", "These states are calculated without spin–orbit coupling, which would split W 5d.", "The remaining notes are on the crystal's structure and ground state.", "The gap in r²SCAN+U may be too narrow, but a U on Mo or W can also open a gap in a crystal that is really a metal.", "The magnetic orders were compared without spin–orbit coupling, which is strong on W, and can change which is lowest.", "r²SCAN+U can choose the wrong magnetic order, or give one to a crystal that really has none."], "caution": "The crystal's structure or ground state is in some doubt; see the notes after the results.", "structure": {"cell": {"a": 5.198, "b": 5.182, "c": 9.258, "beta": 124.14}, "sites": [["Zn", "4e", 0.2594, 0.0274, 0.7469], ["V", "2a", 0, 0, 0], ["W", "2d", 0.5, 0, 0.5], ["O", "4e", 0.1049, 0.1783, 0.4342], ["O", "4e", 0.2738, 0.6853, 0.4353], ["O", "4e", 0.3669, 0.0848, 0.252]], "relaxed_in": "r²SCAN+U (U = 1 eV on V and 3 eV on W)", "starting_structure": "a calculated one from the Alexandria database"}, "values": {"filled_shells": {"Zn 3d": {"electrons_per_atom": 9.9, "centre_eV": -6.29, "lower_mark_eV": -7.3, "upper_mark_eV": -4.2}, "V 3d": {"electrons_per_atom": 3.1, "centre_eV": -2.32, "lower_mark_eV": -6.5, "upper_mark_eV": -0.2}, "W 5d": {"electrons_per_atom": 3.2, "centre_eV": -5.25, "lower_mark_eV": -7.7, "upper_mark_eV": -0.5}, "O 2p": {"electrons_per_atom": 5.1, "centre_eV": -4.55, "lower_mark_eV": -7.3, "upper_mark_eV": -2.5}}, "shares_within_0.3_eV_of_the_valence_band_top_percent": {"V 3d": 50, "O 2p": 28, "W 5d": 18, "Zn 3d": 1, "the rest": 4}, "shares_within_0.3_eV_of_the_conduction_band_bottom_percent": {"V 3d": 61, "W 5d": 22, "O 2p": 14, "the rest": 3}, "shares_of_the_highest_filled_state_percent": {"O 2p": 38, "W 5d": 31, "V 3d": 26, "Zn 3d": 1, "the rest": 4}, "shares_of_the_lowest_empty_state_percent": {"V 3d": 50, "W 5d": 34, "O 2p": 11, "the rest": 5}}, "ground_state": {"method": "r²SCAN+U", "program": "our DFT code", "energy_above_hull_meV_per_atom": 90, "magnetic_order": "antiferromagnetic"}, "notes_on_the_results": {"notes": ["The remaining notes are on the crystal's structure and ground state.", "The lowest calculated mixture of competing phases rests on the fitted energy of W, with which that metal's compounds are usually off by 0.1 eV for each of its atoms, and seldom by over 0.3. Alloys and other metal-rich compounds of W are left out in r²SCAN+U, and one of them might lower the mixture.", "The electrons with a U may settle in several states, and this is the lowest that a search found in this cell."]}, "run_times": {"this_property": ["Our DFT code, r²SCAN+U single point with density of states (20 atoms, 100 k-points, 968-point k-mesh for the density of states, spin-polarised): 2.3 min on 16 vCPUs (AMD EPYC)."]}}